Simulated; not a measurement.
{"property": "adsorption energy beyond DFT", "adsorbate": "AlMe2Cl", "adsorbate_name": "chlorodimethylaluminium", "adsorbate_formula": "C2H6AlCl", "surface": "a free monolayer of h-BN", "series": ["Adsorption of the methylaluminium chlorides on a free monolayer of h-BN, changing the number of Cl", "Adsorption of compounds of Al on a free monolayer of h-BN, changing the ligands", "Adsorption of AlMe2Cl on layered materials, changing the material"], "definition": "The energy of the slab with one adsorbate, less those of the relaxed clean slab and the free adsorbate, so that a negative one means binding. It has no zero-point, thermal or spin–orbit term.", "slab": "The sheet has the bulk crystal's lattice, and one atom is held so that it can't drift. Its cell has 25 B and 25 N, and one adsorbate on one side, which is 0.74 per nm².", "structures": "A value beyond DFT is from single points on r²SCAN+rVV10's lattice and structures, and not at its own minimum. The structure with the adsorbate is the lowest found in which it stays whole, from poses that learned potentials proposed. Its Al is near enough to the surface's N for a long or partial bond.", "methods": {"RPA": "Exact exchange and the RPA's correlation on PBEsol's orbitals, with PAW, cutoffs of 570 eV for the orbitals and 200 eV for the response, and the DFT code's own corrections for that cutoff and for the mesh. It takes the whole slab, without spin, in a cell 16 Å high, with the Γ point, and the free adsorbate in a box. rSE adds renormalised single excitations.", "CCSD(T)-corrected": "The slab's value in RPA+rSE, plus CCSD(T)'s less RPA+rSE's on the slab's atoms that lie round the adsorbate, which are cut alike from the clean slab. With H on their 15 cut bonds they make the cluster H15B12N13. CCSD(T) is MP2, extrapolated from triple- and quadruple-zeta sets with half of the counterpoise correction, plus its difference from MP2 in the smaller set, with frozen cores, frozen natural orbitals and a tolerance of 1 meV. The sets are correlation-consistent, with diffuse functions on Cl and N. The cluster's RPA is extrapolated like its MP2, and its functionals take the larger set.", "the functionals": "Plane-wave PAW DFT, with a dipole correction and Gaussian smearing of 0.01 eV, extrapolated to none. r²SCAN+rVV10 relaxed the slabs at a cutoff of 570 eV with the Γ point. rev-vdW-DF2, RPBE-D3, HSE06-D3 and ωB97M-V are self-consistent single points on those structures, at 510 eV (570 for ωB97M-V). D3 is the dftd3 library's, with zero damping for RPBE and Becke–Johnson damping for HSE06. The free adsorbate is in a box, at Γ, relaxed from a conformer that the learned potential OrbMol chose. The DFT code's cutoffs are the middle of a smooth edge, and its single points have its search for lower electronic states. The slab's runs have no spin, and that with the adsorbate was tested for a magnetic state."}, "known_errors": {"beyond DFT": "This sort of face and adsorbate is unchecked against measurements. In tests of convergence alone, a finer mesh or a higher response cutoff moved the RPA by 0.01 eV (1%) on average. A larger cluster moved the corrected value by 0.01 eV (1%). It also keeps the difference between RPA+rSE in plane waves and in Gaussians, which was 0.02 eV (2%) on average and 0.09 eV at most.", "the functionals": "Against 9 measured energies of hydrocarbons, N₂ and CO on graphite or graphene, r²SCAN+rVV10 passed our check. It missed them by 0.01 eV on average (3% of their mean), and changes between like cases by 0.02 eV (7%). The other methods' errors in the energies were 6% in rev-vdW-DF2 and 6% in RPBE-D3. None of those adsorbates had Al or Cl, so this case counts as unchecked. In 76 adsorptions of molecules on silicon and, less often, its oxide and nitride, mostly weak ones, the mean differences from our values corrected to CCSD(T) were 8% (0.05 eV) for r²SCAN+rVV10, 10% for rev-vdW-DF2, 12% for ωB97M-V, 15% for RPBE-D3 and 17% for HSE06-D3. In 70 random cases, two searches that were at least as thorough as this one differed by over 0.05 eV in five (by up to 1.2 eV, or about 50%), and in a sixth only one of them found a minimum with the molecule whole. So a lower structure is missed in a few per cent or more. In 25 cases, 1.3 to 2 times the area moved the energy by 0.02 eV on average (1%), and 0.19 at most. In 27 cases on nine crystalline faces, a slab half as thick again moved it by 0.01 eV on average (1%) and 0.08 at most, but on rutile TiO₂(110) the thickness moved it by up to 0.3 eV (12%)."}, "notes": ["The energies count from a single molecule, but its vapour can be largely dimers or larger clusters, from which it would bind less strongly."], "adsorption_energy_eV": {"CCSD(T)-corrected": -0.53, "RPA+rSE": -0.58, "RPA": -0.43, "r²SCAN+rVV10": -0.61, "rev-vdW-DF2": -0.52, "RPBE-D3": -0.49, "HSE06-D3": -0.62, "ωB97M-V": -0.7}, "agreement": "All the methods agree on the sign.", "by_how_much_each_binds_more_than_that_CCSD(T)_value_percent": {"RPA+rSE": 9, "RPA": -19, "r²SCAN+rVV10": 15, "rev-vdW-DF2": -2, "RPBE-D3": -8, "HSE06-D3": 17, "ωB97M-V": 32}, "parts_of_RPA+rSE_eV": {"without_correlation": 0.6, "RPA_correlation": -1.03, "single_excitations": -0.15}, "the_cluster": {"adsorption_energy_on_it_alone_eV": {"r²SCAN+rVV10": -0.59, "ωB97M-V": -0.65, "Hartree–Fock": 0.35, "MP2": -0.61, "RPA": -0.43, "RPA+rSE": -0.58, "CCSD(T)": -0.53}, "the_slab's_CCSD(T)_value_with_r²SCAN+rVV10_in_place_of_RPA+rSE_eV": -0.55, "whole_counterpoise_correction_of_extrapolated_MP2_eV": 0.006, "largest_T1_diagnostic": 0.014, "structure": {"about": "In Å, with z along the outward normal. The cluster's last 15 H are its caps.", "adsorbate": ["Al 0.00 0.00 0.00", "C -1.23 1.45 0.43", "H -2.25 1.33 0.04", "H -0.88 2.44 0.15", "H -1.32 1.45 1.53", "C 1.90 0.16 0.42", "H 2.38 1.07 0.04", "H 2.50 -0.70 0.12", "H 1.96 0.22 1.52", "Cl -0.79 -1.94 0.46"], "cluster": ["B -1.29 -3.70 -2.73", "B -2.54 -1.53 -2.68", "B -3.80 0.64 -2.69", "B 1.21 -3.70 -2.69", "B -0.05 -1.55 -2.58", "B -1.31 0.64 -2.57", "B -2.55 2.80 -2.71", "B 2.46 -1.53 -2.68", "B 1.22 0.64 -2.57", "B -0.04 2.80 -2.67", "B 3.71 0.64 -2.71", "B 2.46 2.80 -2.69", "N -0.04 -4.42 -2.72", "N -1.29 -2.25 -2.73", "N -2.54 -0.09 -2.65", "N -3.79 2.08 -2.70", "N 1.21 -2.25 -2.65", "N -0.04 -0.09 -2.35", "N -1.29 2.07 -2.69", "N 3.71 -2.25 -2.70", "N 2.45 -0.09 -2.70", "N 1.21 2.08 -2.64", "N -0.04 4.24 -2.69", "N 3.71 2.08 -2.70", "N -3.79 -2.25 -2.71", "H -2.32 -4.29 -2.73", "H -4.83 0.04 -2.70", "H 2.24 -4.29 -2.70", "H -2.54 3.99 -2.71", "H 4.74 0.04 -2.72", "H 2.46 3.99 -2.70", "H -0.04 -5.43 -2.71", "H -4.67 2.58 -2.71", "H 3.71 -3.26 -2.70", "H 4.58 -1.75 -2.71", "H -0.92 4.75 -2.70", "H 0.83 4.75 -2.70", "H 4.58 2.58 -2.71", "H -3.79 -3.26 -2.71", "H -4.67 -1.75 -2.71"]}}, "run_times": ["r²SCAN+rVV10 and ωB97M-V on capped clusters or the free adsorbate, in a quadruple-zeta basis, in the DFT code (50 atoms): 12 s on one H200.", "r²SCAN+rVV10 and ωB97M-V on capped clusters or the free adsorbate, in a quadruple-zeta basis, in the DFT code (10 atoms): 6 s on 16 vCPUs (AMD EPYC).", "MP2 on capped clusters or the adsorbate, in triple- and quadruple-zeta bases, in the DFT code (50 atoms): 211 s on one H200.", "MP2 on capped clusters or the adsorbate, in triple- and quadruple-zeta bases, in the DFT code (10 atoms): 7 s on 16 vCPUs (AMD EPYC).", "the RPA on PBEsol's orbitals, for capped clusters or the adsorbate, in triple- and quadruple-zeta bases, in the DFT code (50 atoms): 180 s on one H200.", "the RPA on PBEsol's orbitals, for capped clusters or the adsorbate, in triple- and quadruple-zeta bases, in the DFT code (10 atoms): 7 s on 16 vCPUs (AMD EPYC).", "CCSD(T) on capped clusters or the free adsorbate, in a triple-zeta basis, in the DFT code (50 atoms): 57 s on one H200.", "CCSD(T) on capped clusters or the free adsorbate, in a triple-zeta basis, in the DFT code (10 atoms): 6 s on 16 vCPUs (AMD EPYC).", "the RPA on PBEsol's orbitals, in the DFT code, 2 runs (50 to 60 atoms): 25 to 31 s each on one H200.", "the RPA on PBEsol's orbitals, for the free adsorbate, in the DFT code (10 atoms): 28 s on one H100."]}